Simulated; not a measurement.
{"formula": "La3MgNi3", "space_group": "Cmcm", "property": "electric field gradients and quadrupole couplings", "method": {"name": "r²SCAN", "program": "our DFT code", "known_error": "In our tests on 74 crystals, 83 quadrupole couplings of various elements lay typically 10% from the measured ones, and within 25% four times in five, though small ones can be far off."}, "notes": ["The gradients are for atoms at rest. Vzz is the tensor's principal value of largest size. A coupling is the size of eQVzz/h, for the isotope's tabulated quadrupole moment Q (Stone, IAEA, INDC(NDS)-0833, 2021). A site's number counts its element's sites in the structure's order."], "caution": "Some of these results are doubtful; see the notes after them.", "structure": {"cell": {"a": 4.394, "b": 10.087, "c": 14.051}, "sites": [["La", "4c", 0, 0.016, 0.25], ["La", "8f", 0, 0.2971, 0.1062], ["Mg", "4a", 0, 0, 0], ["Ni", "4c", 0, 0.7133, 0.25], ["Ni", "8f", 0, 0.4133, 0.5916]], "relaxed_in": "r²SCAN", "starting_structure": "a calculated one from the Alexandria database"}, "values": {"sites": {"La1": {"Vzz_1e21_V_per_m2": 8.95, "asymmetry": 0.36, "Vzz_axis": "along b (towards a neighbouring Ni)", "isotope": "139La", "quadrupole_coupling_size_MHz": 44.6, "highest_NQR_line_MHz": 9.42}, "La2": {"Vzz_1e21_V_per_m2": 8.23, "asymmetry": 0.85, "Vzz_axis": "at 56° to its shortest bond (to Ni)", "isotope": "139La", "quadrupole_coupling_size_MHz": 41.0, "highest_NQR_line_MHz": 8.11}, "Mg": {"Vzz_1e21_V_per_m2": 2.76, "asymmetry": 0.31, "isotope": "25Mg", "quadrupole_coupling_size_MHz": 13.3, "highest_NQR_line_MHz": 3.91}, "Ni1": {"Vzz_1e21_V_per_m2": -3.28, "asymmetry": 0.52, "isotope": "61Ni", "quadrupole_coupling_size_MHz": 12.8, "highest_NQR_line_MHz": 6.7}, "Ni2": {"Vzz_1e21_V_per_m2": 4.39, "asymmetry": 0.15, "isotope": "61Ni", "quadrupole_coupling_size_MHz": 17.2, "highest_NQR_line_MHz": 8.62}}}, "ground_state": {"method": "r²SCAN", "program": "our DFT code", "energy_above_hull_meV_per_atom": 45, "magnetic_order": "none"}, "notes_on_the_results": {"notes": ["The gradient at Ni1 and Ni2 is less sure than the known error says. In our repeats of gradients over 0.3 × 10²¹ V/m² that passed our other checks, our DFT code's and VASP's sizes differed by over a quarter at 17 of 48 sites of Ni and 12 of 44 of Ir, against 4% of all others.", "At Mg, Ni1 and Ni2, a coarser mesh of k-points may change the gradient by up to a quarter, or by 0.04 × 10²¹ V/m² where it is small.", "Where the asymmetry is near 1, Vzz's sign and axis say little."]}, "run_times": {"this_property": ["Our DFT code, r²SCAN single point with electric field gradients, 2 runs (14 atoms): 11 s (288 k-points) and 38 s (768 k-points) on 16 vCPUs."]}}